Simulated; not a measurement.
{"formula": "LaCoRhGe2", "space_group": "I-4m2", "property": "plasma frequency and Fermi velocity", "method": {"name": "r²SCAN", "program": "The DFT code and BoltzTraP2 26.3.1", "known_error": "In our tests on 28 metals, its plasma frequencies missed the measured ones by 13% in the median and were mostly too high, most of all in the magnets Fe and FeSn, at 1.7 and 2.6 times the measured."}, "notes": ["BoltzTraP2 interpolated the bands from 1264 irreducible k-points. The sums over the Fermi surface are at 300 K, without spin–orbit coupling. The plasma frequency is Drude's, unscreened. All electrons are taken to have one mean free path λ, which isn't calculated. Correlations that make electrons heavier are left out.", "These are the figures of the magnetic order that is given, and can change much with that order.", "The remaining notes are on the crystal's structure and ground state.", "r²SCAN puts the magnetic metals Cr, Fe and Co too low in energy beside many of their compounds, so one that has been made can seem unstable, most of all where that element is among its competing phases.", "r²SCAN can give a metal moments that are too large, or that the real one lacks, and can choose the wrong order."], "structure": {"cell": {"a": 4.222, "c": 10.215}, "sites": [["La", "2a", 0, 0, 0], ["Co", "2c", 0, 0.5, 0.25], ["Rh", "2d", 0, 0.5, 0.75], ["Ge", "4e", 0, 0, 0.3661]], "relaxed_in": "r²SCAN", "starting_structure": "a calculated one from the Alexandria database"}, "values": {"plasma_frequency_eV": 3.35, "rms_fermi_velocity_1e5_m_per_s": 3.71, "resistivity_times_mean_free_path_1e-16_ohm_m2": 17.1, "lowest_plasma_frequency_eV": 3.1, "highest_plasma_frequency_eV": 3.81, "resistivity_times_mean_free_path_along_best_axis_1e-16_ohm_m2": 14.0, "resistivity_times_mean_free_path_along_worst_axis_1e-16_ohm_m2": 19.3}, "ground_state": {"method": "r²SCAN", "program": "dft", "energy_above_hull_meV_per_atom": 13, "magnetic_order": "antiferromagnetic"}, "notes_on_the_results": {"notes": ["The plasma frequency is 3.10 eV in the ab plane and 3.81 along c, with a root mean square of 3.35. On their own k-mesh, these sums have 0.57 states per eV and atom at the Fermi level.", "The resistivity times λ is 19.3 × 10⁻¹⁶ Ω m² in the ab plane and 14.0 along c, with a harmonic mean of 17.1."]}, "run_times": {"this_property": ["r²SCAN single point with band energies, 8 runs (10 atoms, 576 k-points, spin-polarised): from 26 s (bands at 80 k-points) to 91 s (bands at 632 k-points) on 16 vCPUs (AMD EPYC), summing to 8.3 min.", "BoltzTraP2, band interpolation and Boltzmann transport, 4 runs (10 atoms, 12 bands): from 5 s (80 irreducible k-points) to 12 s (1,264 irreducible k-points) on 4 vCPUs (AMD EPYC), summing to 27 s.", "Together these used 2.2 vCPU-hours."]}}